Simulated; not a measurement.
{"formula": "Cs4Rb3KH8", "space_group": "R-3m", "property": "orbital make-up of the electronic states", "method": {"name": "r²SCAN+rVV10, with Löwdin's projections of the states", "program": "our DFT code", "known_error": "In our tests on 61 crystals, our DFT code and VASP agreed within 0.05 eV on a centre and 1 point on a share nine times in ten, but another choice of orbitals often changes a share by 10 to 60% of itself, and typically moves a centre by 0.1 eV, or by 0.3 for an early metal's d and 0.7 for a metal's p."}, "notes": ["Our DFT code projects the states on free atoms' orbitals, made orthogonal by Löwdin's method, and our own script averages over energy, so counts and shares are approximate.", "A shell's centre is the mean energy of the middle 80% of its filled states, over all its element's atoms, and its marks are the means around their 10% and 90% points. Its count includes its share of the bonds, so a formally empty shell has one too.", "Energies are from the valence-band top, and states are counted down to −12 eV, or −17 for Cs 5p, Rb 4p and K 3p. A shell may have gaps between its marks, so its centre is a mean and needn't be a level. Weight in a distant band can pull a mark far out, and the centre too.", "The shares of the highest filled and the lowest empty state are means over any states that are degenerate with them. Those within 0.3 eV can differ, since a flatter band nearby can outweigh that state.", "The empty d shell of Cs isn't projected on, so the other atoms' shares take in part of that weight.", "These states are calculated without spin–orbit coupling, which would split Cs 5p and Rb 4p.", "The remaining notes are on the crystal's structure and ground state.", "The gap in r²SCAN+rVV10 is typically 20 to 30% too narrow, by our tests."], "caution": "Some of these results are doubtful; see the notes after them.", "values": {"filled_shells": {"Cs 5p": {"electrons_per_atom": 6.0, "centre_eV": -8.44, "lower_mark_eV": -8.9, "upper_mark_eV": -8.2}, "Rb 4p": {"electrons_per_atom": 6.0, "centre_eV": -10.65, "lower_mark_eV": -10.8, "upper_mark_eV": -10.5}, "K 3p": {"electrons_per_atom": 6.0, "centre_eV": -13.44, "lower_mark_eV": -13.5, "upper_mark_eV": -13.4}, "H 1s": {"electrons_per_atom": 1.6, "centre_eV": -0.66, "lower_mark_eV": -1.1, "upper_mark_eV": -0.3}}, "shares_within_0.3_eV_of_the_valence_band_top_percent": {"H 1s": 89, "the rest": 11}, "shares_within_0.3_eV_of_the_conduction_band_bottom_percent": {"H 1s": 2, "the rest": 98}, "shares_of_the_highest_filled_state_percent": {"H 1s": 93, "the rest": 7}, "shares_of_the_lowest_empty_state_percent": {"the rest": 100}}, "structure": {"cell": {"a": 8.551, "c": 21.273}, "sites": [["Cs", "3a", 0, 0, 0], ["Cs", "9e", 0.5, 0, 0], ["Rb", "9d", 0.5, 0, 0.5], ["K", "3b", 0, 0, 0.5], ["H", "6c", 0, 0, 0.2446], ["H", "18h", 0.1638, 0.8362, 0.5767]], "relaxed_in": "r²SCAN+rVV10", "starting_structure": "a calculated one from the Alexandria database"}, "ground_state": {"method": "r²SCAN+rVV10", "program": "our DFT code", "energy_above_hull_meV_per_atom": 12, "magnetic_order": "none"}, "notes_on_the_results": {"notes": ["The highest energy at which Cs 5p holds most of the states is −8.00 eV, and the next band begins 6.10 eV above that. The highest energy at which Rb 4p holds most of the states is −10.45 eV, and the next band begins 1.40 eV above that. The highest energy at which K 3p holds most of the states is −13.40 eV, and the next band begins 2.55 eV above that.", "The rest of the states lies in shells that aren't named, such as most elements' outer s, or in no orbital, as between the atoms. At the conduction-band bottom it is so large that the named shells are a poor description. Most metals' empty p shells aren't projected on, so their neighbours' counts and shares take in part of that weight."]}, "run_times": {"this_property": ["Our DFT code, r²SCAN+rVV10 single point with density of states (16 atoms, 4×4×4 k-mesh, 8×8×8 k-mesh for the density of states): 18 s on 16 vCPUs (Intel Xeon)."]}}